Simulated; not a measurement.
{"material": "amorphous Hf₀.₆Ti₀.₄O₁.₄₅N₀.₃₆ on monolayer MoS₂", "family": "amorphous insulators on monolayer channels", "design": {"channel": "MoS2", "host": "Hf", "guest": "Ti", "share": 0.4, "nitrogen": 0.2}, "what": "one periodic stack of amorphous Hf₀.₆Ti₀.₄O₁.₄₅N₀.₃₆ and monolayer MoS₂, with two interfaces", "formula": "Hf24Mo12Ti16H8N16O60S24", "method": "A stack is periodic, with one perfect trigonal prismatic sheet of 12 formula units between the two faces of a film of the insulator. The film was melted and quenched alone by the learned potential PET-MAD, with every mass set to 25 u, and four hydrogens on each face, which extra anions balance (two H₂O in an oxide). Restraints kept it within 21 Å, the anions apart, and each hydrogen on an anion near its face. That potential, with D3's dispersion, laid the sheet on the film and set the stack's height. Then r²SCAN+rVV10 relaxed its atoms for up to about eight steps at Γ, and r²SCAN at one other k-point lined up the sheet and the film's middle by the potentials at their atoms. The insulator's edges are medians over 6 cells of the glass alone, which PET-MAD quenched and r²SCAN relaxed. They are from PBE0 with 1/ε∞ of exact exchange, in one snapshot of PET-MAD's zero-point and 300 K vibrations. The sheet is cut from the 2H crystal, as r²SCAN+rVV10 relaxes that. Its edges are the free sheet's in HSE06, each moved as spin–orbit coupling moves r²SCAN's. The code is our DFT code, but for the crystal, the spin–orbit shifts and the glass's ε∞, which are VASP's.", "check_against_measurements": {"summary": "This method failed its check, against 20 barriers for holes by photoemission on MoS₂ and WS₂ of one or more layers. A change of insulator was 1.31 eV off (root mean square), where 0.5 was allowed and predicting no change gives 1.28. The values were 1.0 eV off, and the worst, one each of TiO₂ and ZnO, 2.5 eV. Three changes of channel on silica were 0.95 eV off, against 0.57. Six conduction edges by internal photoemission were from 0.4 eV too low to 1.4 eV too high. These figures are from before hydrogen was tethered to the anions in the melt. The channel's gap, which the barrier for electrons subtracts, is unchecked, as are the density, the permittivity and the bonds.", "properties": {}}, "caveats": ["The barriers rest on the dipoles of the film's faces, which the potential and the assumed amount of hydrogen set, and the standard errors leave that out. The potential feels no long-range field, and nothing keeps a film unpolarised. So a stack's barriers are for the film's middle, between faces whose own can differ by 2 eV. An insulator that is grown on a sheet may meet it quite differently, and its screening of the sheet's gap isn't included.", "A stack has a gap if r²SCAN gives it over 0.3 eV at its one k-point. The others are averaged in, and the mean is unsound if they are the majority.", "By our own rule, a cell is partly crystallised if its cations' strongest Bragg peak is over half a perfect crystal's. Glassy ones have 0.15 to 0.4 of it, and some lie between.", "The hybrid's gaps of these glasses can miss those of real films by about 2 eV either way. Silica's is 9.9 eV against a measured 8.9 (Afanas'ev and Stesmans, 2000).", "The quick quench leaves defects in some films, such as molecules of water, or silicon with under four anions."], "against_photoemission": "This very pair wasn't compared. In the check's Hf₀.₆₄Al₀.₃₆O₁.₈₂ on multilayer MoS₂, the barrier for holes is 0.34 eV below one group's measured value. In the check's HfO₂ on multilayer MoS₂, the barrier for holes is 0.19 eV above the median of 2 series of measurements (whose values span 0.2 eV). Nitrogen moves the valence edge, and this design may miss by another amount.", "this_stack": {"electron_barrier_ev": 1.586, "hole_barrier_ev": 0.353, "r2scan_gap_at_one_k_point_ev": 1.569}, "mean_of_all_stacks": {"electron_barrier_ev": 1.142, "hole_barrier_ev": 0.796, "percent_with_a_gap": 100.0}, "partly_crystallised": false, "strongest_bragg_peak_of_the_cations": 0.348, "closest_pair_across_without_hydrogen": {"atoms": "S–O", "angstrom": 2.92}, "hydrogens_on_no_anion": 0, "oxygens_with_two_or_more_hydrogens": 0, "quench_ps": 13.8, "structure_from_learned_potential": {"lattice_angstrom": [[11.0, 0.0, 0.0], [-5.5, 9.526, 0.0], [0.0, 0.0, 24.82]], "sites_fractional": [["Mo", 0.1801, 0.6645, 0.0694], ["S", 0.8484, 0.3319, 0.0058], ["S", 0.8464, 0.3311, 0.1312], ["Mo", 0.3464, 0.997, 0.0689], ["S", 0.0142, 0.6646, 0.0064], ["S", 0.0127, 0.6639, 0.1317], ["Mo", 0.1811, 0.1645, 0.0692], ["S", 0.8481, 0.8305, 0.0059], ["S", 0.847, 0.831, 0.1312], ["Mo", 0.3487, 0.4977, 0.0696], ["S", 0.0155, 0.1649, 0.0062], ["S", 0.0139, 0.1637, 0.1309], ["Mo", 0.5138, 0.8302, 0.0685], ["S", 0.1821, 0.4979, 0.0082], ["S", 0.1806, 0.4977, 0.1319], ["Mo", 0.5138, 0.3323, 0.0683], ["S", 0.18, 0.9975, 0.0066], ["S", 0.1803, 0.9971, 0.1322], ["Mo", 0.6812, 0.6648, 0.0686], ["S", 0.3464, 0.3313, 0.0064], ["S", 0.3479, 0.3312, 0.1319], ["Mo", 0.8488, 0.9972, 0.0681], ["S", 0.5138, 0.6636, 0.0062], ["S", 0.5155, 0.6656, 0.1316], ["Mo", 0.6816, 0.1651, 0.068], ["S", 0.3464, 0.8304, 0.0063], ["S", 0.3476, 0.831, 0.1315], ["Mo", 0.8474, 0.4978, 0.0686], ["S", 0.5132, 0.1642, 0.0058], ["S", 0.5146, 0.1661, 0.1302], ["Mo", 0.0134, 0.8305, 0.0691], ["S", 0.6813, 0.4985, 0.0058], ["S", 0.681, 0.4985, 0.1311], ["Mo", 0.0134, 0.3302, 0.069], ["S", 0.6811, 0.9973, 0.0057], ["S", 0.6828, 0.9982, 0.1299], ["Ti", 0.1788, 0.7034, 0.348], ["Ti", 0.7706, 0.0463, 0.3832], ["O", 0.2303, 0.5275, 0.4791], ["O", 0.8728, 0.0933, 0.609], ["O", 0.3747, 0.1901, 0.6969], ["Hf", 0.313, 0.2939, 0.6438], ["O", 0.9545, 0.1913, 0.2565], ["O", 0.3764, 0.723, 0.3189], ["Hf", 0.0667, 0.2071, 0.3177], ["Hf", 0.1045, 0.4413, 0.6478], ["Ti", 0.5697, 0.2255, 0.3844], ["O", 0.3286, 0.1727, 0.5847], ["Hf", 0.644, 0.1452, 0.4955], ["Ti", 0.5706, 0.8411, 0.4934], ["O", 0.6914, 0.8765, 0.4282], ["O", 0.932, 0.0093, 0.3604], ["O", 0.9941, 0.661, 0.3453], ["O", 0.7292, 0.3873, 0.369], ["O", 0.4832, 0.4768, 0.6891], ["Hf", 0.3784, 0.5755, 0.7311], ["O", 0.2533, 0.8458, 0.2851], ["N", 0.3244, 0.8799, 0.6299], ["Hf", 0.0004, 0.2254, 0.5458], ["Ti", 0.3325, 0.9639, 0.4367], ["N", 0.9354, 0.2896, 0.6997], ["O", 0.4359, 0.5044, 0.7939], ["N", 0.2403, 0.7785, 0.4142], ["O", 0.4141, 0.3944, 0.4991], ["O", 0.6757, 0.9881, 0.5335], ["O", 0.1437, 0.9359, 0.3603], ["Hf", 0.3632, 0.5293, 0.5395], ["O", 0.2102, 0.3361, 0.3837], ["O", 0.4875, 0.9425, 0.4607], ["O", 0.6154, 0.3276, 0.7623], ["Hf", 0.5285, 0.1457, 0.718], ["N", 0.922, 0.3421, 0.5958], ["Ti", 0.1637, 0.9511, 0.2899], ["O", 0.2521, 0.3799, 0.2848], ["O", 0.6361, 0.0609, 0.7594], ["O", 0.2046, 0.5859, 0.762], ["O", 0.1246, 0.5165, 0.8872], ["O", 0.6764, 0.3352, 0.5251], ["Hf", 0.0762, 0.4452, 0.8154], ["O", 0.4271, 0.2886, 0.3661], ["O", 0.4388, 0.789, 0.7335], ["O", 0.4899, 0.1857, 0.451], ["O", 0.7643, 0.6863, 0.3658], ["Hf", 0.0243, 0.1615, 0.7326], ["O", 0.9883, 0.5365, 0.4561], ["Hf", 0.8565, 0.5684, 0.4039], ["O", 0.4495, 0.0522, 0.353], ["N", 0.0764, 0.882, 0.5805], ["O", 0.3946, 0.7413, 0.5393], ["Hf", 0.9579, 0.968, 0.6152], ["O", 0.4971, 0.0542, 0.5604], ["Ti", 0.9423, 0.848, 0.3571], ["O", 0.6938, 0.5376, 0.4535], ["O", 0.2101, 0.1406, 0.2882], ["N", 0.1982, 0.3744, 0.5861], ["O", 0.8336, 0.9822, 0.7147], ["Ti", 0.1869, 0.0098, 0.7141], ["Hf", 0.8451, 0.4344, 0.721], ["O", 0.9781, 0.8597, 0.283], ["N", 0.1184, 0.1082, 0.6636], ["N", 0.056, 0.9932, 0.7621], ["Ti", 0.6237, 0.881, 0.7073], ["O", 0.6959, 0.2891, 0.6697], ["O", 0.0535, 0.2606, 0.8019], ["Ti", 0.6302, 0.6639, 0.648], ["N", 0.5894, 0.6751, 0.5034], ["Ti", 0.6447, 0.6771, 0.4296], ["O", 0.9372, 0.2341, 0.372], ["Hf", 0.8719, 0.8074, 0.7314], ["O", 0.5328, 0.0245, 0.2318], ["O", 0.0751, 0.8173, 0.6919], ["N", 0.6369, 0.7158, 0.7253], ["N", 0.8875, 0.2732, 0.4907], ["O", 0.905, 0.4449, 0.7957], ["N", 0.8332, 0.7705, 0.6437], ["O", 0.2865, 0.6202, 0.6596], ["O", 0.686, 0.1449, 0.4126], ["N", 0.5792, 0.7964, 0.6353], ["O", 0.9761, 0.0254, 0.5328], ["N", 0.7761, 0.68, 0.8093], ["Hf", 0.0545, 0.3731, 0.4325], ["O", 0.5028, 0.5193, 0.2987], ["Hf", 0.3038, 0.2724, 0.4386], ["Hf", 0.3381, 0.5346, 0.3415], ["O", 0.9458, 0.7879, 0.4398], ["Ti", 0.4942, 0.9076, 0.6044], ["O", 0.1234, 0.2579, 0.4756], ["N", 0.2491, 0.9053, 0.5056], ["O", 0.2107, 0.368, 0.7006], ["O", 0.2104, 0.0695, 0.4475], ["O", 0.508, 0.5081, 0.5922], ["N", 0.0736, 0.6306, 0.5629], ["O", 0.1471, 0.5224, 0.3632], ["O", 0.6061, 0.0343, 0.6612], ["Ti", 0.3018, 0.9972, 0.5771], ["Hf", 0.6024, 0.5071, 0.7617], ["Hf", 0.4722, 0.9291, 0.3005], ["O", 0.4726, 0.5797, 0.4023], ["O", 0.4938, 0.2674, 0.2542], ["Ti", 0.8062, 0.2016, 0.6459], ["Ti", 0.3899, 0.312, 0.2945], ["O", 0.7954, 0.5846, 0.7188], ["O", 0.3317, 0.9595, 0.7368], ["Hf", 0.243, 0.7597, 0.7019], ["Hf", 0.2007, 0.6943, 0.4976], ["Hf", 0.6246, 0.4933, 0.5301], ["O", 0.8138, 0.5783, 0.5695], ["Ti", 0.9873, 0.7047, 0.6137], ["O", 0.667, 0.9798, 0.3261], ["O", 0.0244, 0.5753, 0.6745], ["Hf", 0.8948, 0.4503, 0.5359], ["Hf", 0.0628, 0.9236, 0.4962], ["H", 0.9709, 0.2041, 0.2182], ["H", 0.6089, 0.0376, 0.2085], ["H", 0.5205, 0.2144, 0.2308], ["H", 0.5964, 0.5633, 0.3144], ["H", 0.7487, 0.7268, 0.8385], ["H", 0.1549, 0.5161, 0.9234], ["H", 0.8419, 0.6515, 0.827], ["H", 0.6487, 0.0632, 0.7977]]}, "structure_after_r2scan": {"lattice_angstrom": [[11.0, 0.0, 0.0], [-5.5, 9.526, 0.0], [0.0, 0.0, 24.82]], "sites_fractional": [["Mo", 0.2215, 0.6844, 0.0727], ["S", 0.8894, 0.3517, 0.0097], ["S", 0.8884, 0.3509, 0.1356], ["Mo", 0.3888, 0.0176, 0.0728], ["S", 0.0551, 0.6848, 0.0099], ["S", 0.0551, 0.6841, 0.136], ["Mo", 0.2227, 0.1847, 0.0731], ["S", 0.8891, 0.8511, 0.01], ["S", 0.8886, 0.8514, 0.136], ["Mo", 0.3891, 0.5179, 0.0733], ["S", 0.0561, 0.1845, 0.0099], ["S", 0.0562, 0.1842, 0.1355], ["Mo", 0.5549, 0.851, 0.0729], ["S", 0.2229, 0.5177, 0.0106], ["S", 0.2217, 0.5178, 0.136], ["Mo", 0.5556, 0.3523, 0.0722], ["S", 0.2218, 0.0176, 0.0103], ["S", 0.2225, 0.0175, 0.1364], ["Mo", 0.7224, 0.685, 0.073], ["S", 0.3882, 0.3516, 0.0099], ["S", 0.3895, 0.3516, 0.136], ["Mo", 0.8892, 0.0178, 0.0727], ["S", 0.5553, 0.6844, 0.0102], ["S", 0.5557, 0.685, 0.1361], ["Mo", 0.7223, 0.1849, 0.0723], ["S", 0.3884, 0.851, 0.0098], ["S", 0.3874, 0.8499, 0.1354], ["Mo", 0.8888, 0.518, 0.0728], ["S", 0.5551, 0.1846, 0.0095], ["S", 0.5561, 0.1868, 0.1343], ["Mo", 0.0552, 0.8509, 0.0732], ["S", 0.7228, 0.5191, 0.0097], ["S", 0.7219, 0.5179, 0.1357], ["Mo", 0.0554, 0.3508, 0.0728], ["S", 0.722, 0.0174, 0.0098], ["S", 0.7225, 0.0182, 0.1353], ["Ti", 0.167, 0.6945, 0.3458], ["Ti", 0.7578, 0.0392, 0.3814], ["O", 0.219, 0.5212, 0.4768], ["O", 0.86, 0.0874, 0.6078], ["O", 0.3627, 0.1833, 0.6963], ["Hf", 0.2999, 0.287, 0.6432], ["O", 0.9412, 0.1926, 0.2555], ["O", 0.3657, 0.7144, 0.3172], ["Hf", 0.0543, 0.2017, 0.3164], ["Hf", 0.0924, 0.4368, 0.6463], ["Ti", 0.5569, 0.2187, 0.382], ["O", 0.3175, 0.1661, 0.5842], ["Hf", 0.6312, 0.1387, 0.4936], ["Ti", 0.558, 0.8353, 0.4916], ["O", 0.6767, 0.8691, 0.4259], ["O", 0.9179, 0.0012, 0.3556], ["O", 0.9834, 0.6575, 0.3437], ["O", 0.7165, 0.3818, 0.3686], ["O", 0.471, 0.4685, 0.6879], ["Hf", 0.3672, 0.5693, 0.7294], ["O", 0.2434, 0.8396, 0.2825], ["N", 0.3133, 0.8753, 0.6294], ["Hf", 0.9863, 0.2172, 0.5443], ["Ti", 0.319, 0.9581, 0.4353], ["N", 0.9223, 0.2845, 0.6979], ["O", 0.424, 0.4987, 0.7923], ["N", 0.2292, 0.7728, 0.4114], ["O", 0.4012, 0.3872, 0.4975], ["O", 0.6658, 0.9838, 0.5308], ["O", 0.1308, 0.9313, 0.3582], ["Hf", 0.3481, 0.5205, 0.5384], ["O", 0.195, 0.327, 0.3812], ["O", 0.4738, 0.9352, 0.4594], ["O", 0.6072, 0.3223, 0.7595], ["Hf", 0.5165, 0.1377, 0.7155], ["N", 0.9109, 0.3367, 0.5934], ["Ti", 0.1543, 0.946, 0.2883], ["O", 0.2399, 0.372, 0.2828], ["O", 0.6214, 0.0547, 0.7592], ["O", 0.193, 0.5805, 0.7613], ["O", 0.1144, 0.507, 0.8888], ["O", 0.6618, 0.3274, 0.5231], ["Hf", 0.0671, 0.4401, 0.8151], ["O", 0.4105, 0.2786, 0.3642], ["O", 0.4271, 0.7832, 0.7322], ["O", 0.4769, 0.1773, 0.4484], ["O", 0.7525, 0.6793, 0.3636], ["Hf", 0.012, 0.1564, 0.7317], ["O", 0.977, 0.5305, 0.4546], ["Hf", 0.8468, 0.5638, 0.4026], ["O", 0.4353, 0.0419, 0.3517], ["N", 0.064, 0.876, 0.5795], ["O", 0.3824, 0.7343, 0.5382], ["Hf", 0.945, 0.9623, 0.6144], ["O", 0.4824, 0.0453, 0.5581], ["Ti", 0.9282, 0.8391, 0.3532], ["O", 0.6857, 0.535, 0.4527], ["O", 0.1964, 0.1341, 0.2857], ["N", 0.1851, 0.3661, 0.5847], ["O", 0.8213, 0.9761, 0.7148], ["Ti", 0.1758, 0.0037, 0.7144], ["Hf", 0.8307, 0.426, 0.7218], ["O", 0.9694, 0.8528, 0.2793], ["N", 0.1057, 0.1021, 0.6632], ["N", 0.0442, 0.9879, 0.7618], ["Ti", 0.6113, 0.8764, 0.7064], ["O", 0.6846, 0.2848, 0.6674], ["O", 0.0477, 0.2586, 0.8006], ["Ti", 0.6187, 0.6597, 0.6461], ["N", 0.5785, 0.6703, 0.5012], ["Ti", 0.6318, 0.6695, 0.4283], ["O", 0.9244, 0.2255, 0.3711], ["Hf", 0.8598, 0.8016, 0.7314], ["O", 0.532, 0.0303, 0.2327], ["O", 0.0636, 0.8137, 0.691], ["N", 0.6225, 0.7084, 0.7224], ["N", 0.8734, 0.2665, 0.4884], ["O", 0.8951, 0.4362, 0.796], ["N", 0.8229, 0.7629, 0.6432], ["O", 0.2748, 0.6156, 0.6583], ["O", 0.6716, 0.136, 0.4102], ["N", 0.572, 0.7958, 0.6331], ["O", 0.9635, 0.0183, 0.5314], ["N", 0.7544, 0.6808, 0.8088], ["Hf", 0.0413, 0.3663, 0.4311], ["O", 0.4909, 0.5088, 0.2965], ["Hf", 0.2888, 0.2663, 0.4373], ["Hf", 0.3269, 0.5261, 0.3397], ["O", 0.935, 0.7832, 0.4372], ["Ti", 0.4822, 0.9025, 0.6029], ["O", 0.1106, 0.2516, 0.474], ["N", 0.234, 0.898, 0.5037], ["O", 0.1981, 0.3631, 0.6989], ["O", 0.1966, 0.0632, 0.4457], ["O", 0.4964, 0.5056, 0.5903], ["N", 0.0608, 0.6246, 0.5611], ["O", 0.1348, 0.5143, 0.3609], ["O", 0.593, 0.0287, 0.6604], ["Ti", 0.2871, 0.9894, 0.5764], ["Hf", 0.5895, 0.4998, 0.76], ["Hf", 0.4597, 0.9204, 0.3], ["O", 0.4589, 0.5676, 0.4007], ["O", 0.4821, 0.2471, 0.2571], ["Ti", 0.7938, 0.1981, 0.6438], ["Ti", 0.3774, 0.302, 0.2927], ["O", 0.7889, 0.5821, 0.7218], ["O", 0.3187, 0.9524, 0.7361], ["Hf", 0.2296, 0.7525, 0.7016], ["Hf", 0.19, 0.6885, 0.4964], ["Hf", 0.6118, 0.486, 0.5287], ["O", 0.8009, 0.572, 0.568], ["Ti", 0.9745, 0.6987, 0.6126], ["O", 0.655, 0.9734, 0.3237], ["O", 0.0113, 0.5697, 0.6737], ["Hf", 0.8807, 0.4444, 0.5341], ["Hf", 0.0488, 0.9171, 0.4942], ["H", 0.9635, 0.2438, 0.2223], ["H", 0.6282, 0.0636, 0.2223], ["H", 0.5088, 0.1844, 0.2392], ["H", 0.5849, 0.5535, 0.3121], ["H", 0.7195, 0.7268, 0.8354], ["H", 0.1729, 0.5083, 0.9177], ["H", 0.8205, 0.6583, 0.8298], ["H", 0.6251, 0.0506, 0.7978]]}, "definitions": "The barrier for holes is the channel's valence edge less the insulator's, and that for electrons is the insulator's conduction edge less the channel's. By our own rule, the glass's valence edge passes over one filled level for every 20 anions, which in oxides usually puts it 0.2 to 0.7 eV under the highest, and with nitrogen can put it further. Its conduction edge passes over up to as many empty levels that are spread over fewer than ten atoms.", "run_times": ["r²SCAN and HSE06 on the channel in our DFT code, 2 runs (3 to 12 atoms): 8 to 30 s each on 16 vCPUs (AMD EPYC, Intel Xeon).", "melt, quench and vibrations of the glass with PET-MAD, 6 runs (104 atoms): 2,170 to 2,314 s each on 4 vCPUs (AMD EPYC).", "r²SCAN relaxation of the glass in our DFT code, 6 runs (104 atoms): 270 to 651 s each on 16 vCPUs (AMD EPYC, Intel Xeon).", "levels of the glass in our DFT code, once with HSE06 and twice with dielectric-dependent PBE0, 6 runs (104 atoms): 491 to 787 s each on 16 vCPUs (AMD EPYC).", "melt and quench of the film with PET-MAD, 16 runs (124 atoms): 1,857 to 2,975 s each on 4 vCPUs (AMD EPYC).", "relaxation of the sheet on the film with PET-MAD and D3, 16 runs (160 atoms): 439 to 855 s each on 4 vCPUs (AMD EPYC).", "r²SCAN+rVV10 relaxation of the stack in our DFT code, 16 runs (160 atoms): 104 to 198 s each on 16 vCPUs (AMD EPYC, Intel Xeon)."]}